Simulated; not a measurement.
{"formula": "Sr2GdCu2NbO8", "space_group": "I4/mcm", "property": "orbital make-up of the electronic states", "method": {"name": "r²SCAN+U (U = 3 eV on Cu), with Löwdin's projections of the states", "program": "our DFT code", "known_error": "In our tests on eleven compounds of Cr to Ni, VASP's U, which acts on other orbitals than our DFT code's, gave the d states 1 to 9 points more of the valence edge, in one made the lowest empty state another band's, and moved the d states' centre up by up to 0.4 eV and the anion's p down by up to 0.6 in the five where those were compared, while another choice of orbitals often changes a share by 10 to 60% of itself."}, "notes": ["Our DFT code projects the states on free atoms' orbitals, made orthogonal by Löwdin's method, and our own script averages over energy, so counts and shares are approximate.", "A shell's centre is the mean energy of the middle 80% of its filled states, over all its element's atoms, and its marks are the means around their 10% and 90% points. Its count includes its share of the bonds, so a formally empty shell has one too.", "What a shell has below the lowest energy that is counted, as in the 2s bands of N, O and F, is left out, so its count can be short.", "r²SCAN puts Gd's filled 4f states about 3 eV too high, and its empty ones too low.", "Energies are from the valence-band top, and states are counted down to −12 eV. A shell may have gaps between its marks, so its centre is a mean and needn't be a level. Weight in a distant band can pull a mark far out, and the centre too.", "The U lowers the filled states of the shell that it acts on and raises the empty ones, so these figures depend on its size.", "The shares of the highest filled and the lowest empty state are means over any states that are degenerate with them. Those within 0.3 eV can differ, since a flatter band nearby can outweigh that state.", "The rest of the states lies in shells that aren't named, such as most elements' outer s, or in no orbital, as between the atoms. Most metals' empty p shells aren't projected on, so their neighbours' counts and shares take in part of that weight.", "The empty d shell of Sr is projected on for the shares, and not for the counts.", "The d shells of Sr and Gd are wide enough to take in part of the neighbours' states, so their weight in the filled states can be too high.", "These states are calculated without spin–orbit coupling, which would split Gd 4f.", "The remaining notes are on the crystal's structure and ground state.", "In our tests on ten oxides and oxychlorides of divalent Cu, the gap in r²SCAN with a U missed measured ones by 0.4 eV on average, and was from 1.0 too narrow to 0.4 too wide.", "r²SCAN+U can choose the wrong magnetic order, or give one to a crystal that really has none."], "caution": "The crystal's structure or ground state is in some doubt; see the notes after the results.", "structure": {"cell": {"a": 5.468, "c": 23.3}, "sites": [["Sr", "8g", 0, 0.5, 0.1001], ["Gd", "4b", 0, 0.5, 0.25], ["Cu", "8f", 0, 0, 0.1792], ["Nb", "4c", 0, 0, 0], ["O", "8f", 0, 0, 0.0837], ["O", "8h", 0.1837, 0.6837, 0], ["O", "16l", 0.2434, 0.7434, 0.3135]], "relaxed_in": "r²SCAN+U (U = 3 eV on Cu)", "starting_structure": "a calculated one from the Open Quantum Materials Database"}, "values": {"filled_shells": {"Gd 5d": {"electrons_per_atom": 1.2, "centre_eV": -3.25, "lower_mark_eV": -5.5, "upper_mark_eV": -1.4}, "Gd 4f": {"electrons_per_atom": 7.1, "centre_eV": -2.92, "lower_mark_eV": -3.2, "upper_mark_eV": -2.4}, "Cu 3d": {"electrons_per_atom": 9.2, "centre_eV": -3.63, "lower_mark_eV": -5.5, "upper_mark_eV": -1.3}, "Nb 4d": {"electrons_per_atom": 2.5, "centre_eV": -4.52, "lower_mark_eV": -5.8, "upper_mark_eV": -2.6}, "O 2p": {"electrons_per_atom": 5.1, "centre_eV": -2.82, "lower_mark_eV": -5.3, "upper_mark_eV": -1.0}}, "shares_within_0.3_eV_of_the_valence_band_top_percent": {"O 2p": 69, "Cu 3d": 25, "Gd 4f": 1, "the rest": 4}, "shares_within_0.3_eV_of_the_conduction_band_bottom_percent": {"Cu 3d": 66, "O 2p": 19, "Gd 5d": 1, "Gd 4f": 1, "the rest": 13}, "shares_of_the_highest_filled_state_percent": {"O 2p": 73, "Cu 3d": 23, "Gd 4f": 1, "Gd 5d": 1, "the rest": 3}, "shares_of_the_lowest_empty_state_percent": {"Cu 3d": 69, "O 2p": 14, "Gd 5d": 1, "Gd 4f": 1, "the rest": 16}}, "ground_state": {"method": "r²SCAN+U", "program": "our DFT code", "energy_above_hull_meV_per_atom": 5, "magnetic_order": "antiferromagnetic"}, "notes_on_the_results": {"notes": ["The remaining notes are on the crystal's structure and ground state.", "The electrons with a U may settle in several states, and this is the lowest that a search found in this cell."]}, "run_times": {"this_property": ["Our DFT code, r²SCAN+U single point with density of states, 2 runs (28 atoms, 5×5×5 k-mesh, 11×11×11 k-mesh for the density of states, spin-polarised): 11 to 13 min each on 16 vCPUs (AMD EPYC).", "Of these, the runs added for the analysis of the shells (methods run: r²SCAN+U) used 3.4 vCPU-hours.", "Of these, the runs added for the analysis of the band edges (methods run: r²SCAN+U) used 3.0 vCPU-hours.", "A calculation may also rest on runs that weren't added for it."]}}